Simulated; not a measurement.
{"formula": "Sr2Ni(SeO3)3", "space_group": "P-1", "property": "altermagnetism and spin splitting", "method": {"name": "r²SCAN+U (U = 2.4 eV on Ni)", "program": "dft", "known_error": "Its classing of a given order agreed with a second analysis for all 137 antiferromagnets in our tests, so it is as sure as the calculated order and structure."}, "notes": ["The remaining notes are on the crystal's structure and ground state.", "In our tests on oxides of divalent Mn or Ni, the gap in r²SCAN with a U was mostly too narrow, by up to 1.8 eV.", "r²SCAN+U can choose the wrong magnetic order, or give one to a crystal that really has none."], "values": {"is_altermagnet": false, "largest_spin_moment_within_a_sphere_μB": 1.7}, "structure": {"cell": {"a": 7.305, "b": 7.622, "c": 8.732, "alpha": 103.06, "beta": 105.59, "gamma": 95.25}, "sites": [["Sr", "2i", 0.1264, 0.4826, 0.3049], ["Sr", "2i", 0.2556, 0.9148, 0.1107], ["Ni", "2i", 0.4046, 0.6648, 0.7468], ["Se", "2i", 0.1375, 0.9165, 0.7043], ["Se", "2i", 0.2666, 0.3625, 0.9117], ["Se", "2i", 0.4042, 0.2128, 0.5448], ["O", "2i", 0.0091, 0.1239, 0.1815], ["O", "2i", 0.026, 0.2949, 0.854], ["O", "2i", 0.135, 0.6979, 0.5973], ["O", "2i", 0.2697, 0.589, 0.9097], ["O", "2i", 0.328, 0.3612, 0.1139], ["O", "2i", 0.3352, 0.4229, 0.5731], ["O", "2i", 0.3573, 0.9443, 0.849], ["O", "2i", 0.3709, 0.7503, 0.3266], ["O", "2i", 0.4372, 0.187, 0.3566]], "relaxed_in": "r²SCAN+U (U = 2.4 eV on Ni)", "starting_structure": "a calculated one from the Materials Project"}, "ground_state": {"method": "r²SCAN+U", "program": "dft", "energy_above_hull_meV_per_atom": 0, "magnetic_order": "antiferromagnetic"}, "notes_on_the_results": {"notes": ["In the calculated order, spins are parallel out to 5.08 Å, and opposed in all of the Ni–Ni pairs at 5.49 Å and in all at 5.72 Å. The real crystal's pattern can be another.", "It isn't an altermagnet, since a translation takes one spin's atoms to the other's, which makes the two spins' bands the same at every k-point. None of the orders that were searched is one."]}}